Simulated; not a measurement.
{"formula": "Ti3ZnO", "space_group": "Cmcm", "property": "relaxed structure and formation energy", "method": {"name": "r²SCAN", "program": "dft", "known_error": "On compounds other than oxides and halides in our tests, it missed measured formation enthalpies by 0.06 eV per atom and volumes by 1.6% on average. Its competing phases and elements may have used one too. Put on one zero, their energies agreed within 0.13 meV per atom in nine of ten, but about one magnetic run in fifty ended in another state."}, "notes": ["A learned potential took the relaxation's first steps, and DFT finished it. No distortion of lower symmetry was looked for, except any that an order of spins or orbitals brings, so the crystal may be unstable against one.", "The hull is built from a list of measured and predicted phases of these elements, in the same method. Most of those were relaxed by a learned potential and then loosely by DFT, which in a few left the potential's cell as it was.", "In our tests the cohesive energies of 22 transition metals missed by 0.4 eV per atom on average, and a compound carries its elements' errors in proportion.", "The states at the Fermi level are averaged over about 0.1 eV.", "A label such as Ti1 counts that element's sites, in the structure's order.", "The formation energy is relative to ω-Ti (lower in r²SCAN than its usual form), hcp Zn and O₂ molecules.", "Our list of phases has no other structure of this formula, so none was compared."], "structure": {"cell": {"a": 3.078, "b": 10.456, "c": 8.321}, "sites": [["Ti", "4c", 0, 0.0411, 0.25], ["Ti", "8f", 0, 0.3711, 0.0384], ["Zn", "4c", 0, 0.7488, 0.25], ["O", "4a", 0, 0, 0]], "relaxed_in": "r²SCAN", "before_relaxation": {"source": "a calculated one from the Open Quantum Materials Database", "space_group": "Cmcm", "cell": {"a": 3.085, "b": 10.484, "c": 8.35}, "sites": [["Ti", "4c", 0, 0.0386, 0.25], ["Ti", "8f", 0, 0.3707, 0.038], ["Zn", "4c", 0, 0.7483, 0.25], ["O", "4a", 0, 0, 0]]}}, "values": {"formation_energy_eV_per_atom": -1.303, "energy_above_hull_meV_per_atom": 0, "cohesive_energy_eV_per_atom": 4.98, "band_gap_eV": 0.0, "states_at_fermi_level_per_eV_per_atom": 0.62, "unenhanced_sommerfeld_coefficient_mJ_per_K2_per_mol_of_atoms": 1.45, "density_g_per_cm3": 5.58, "volume_Å3_per_atom": 13.39, "magnetic_order": "none", "dimensions_of_bonding": 3, "is_polar": false, "nearest_neighbours_Å": {"Ti–O": 2.07, "Ti–Zn": 2.66}, "neighbours": {"Ti1": "2 O at 2.12 Å (157° apart), 3 Zn (2 at 2.66 and 1 at 3.06 Å) and 10 Ti (4 at 2.94, 4 at 3.00 and 2 at 3.08 Å)", "Ti2": "2 O at 2.07 Å (96° apart), 3 Zn (2 at 2.66 and 1 at 2.71 Å) and 9 Ti at 2.77 to 3.08 Å", "Zn": "9 Ti (6 at 2.66, 2 at 2.71 and 1 at 3.06 Å) and 2 Zn at 3.08 Å", "O": "6 Ti (4 at 2.07 and 2 at 2.12 Å) [OTi₆ octahedron, angles 84 to 96°]"}, "lowest_mixture_of_other_formulas": [{"formula": "Ti3Zn2O", "space_group": "P4_132", "share_of_atoms": 0.6, "formation_energy_eV_per_atom": -1.151, "structure_is_from": "Alexandria"}, {"formula": "Ti3O", "space_group": "Cmmm", "share_of_atoms": 0.4, "formation_energy_eV_per_atom": -1.531, "structure_is_from": "our own calculations"}], "energy_above_that_mixture_meV_per_atom": 0}, "notes_on_the_results": {"notes": ["The Ti₃O in the mixture lies 6 meV per atom below a measured form, which is in space group P-31c (COD 1529954).", "The relaxed crystal is itself among the listed phases, one from OQMD.", "No lower state came from starting with parallel or opposed spins."]}, "run_times": {"relaxation_and_ground_state": ["The learned potential PET-MAD, first guess at the structure, which DFT may not use (10 atoms): 10 s on 4 vCPUs (Intel Xeon).", "r²SCAN single point, 9 runs (10 atoms): from 6 s (288 k-points, light settings) to 28 s (288 k-points, spin-polarised, light settings) on 4 vCPUs, summing to 2.5 min.", "r²SCAN single point, 3 runs (spin-polarised, light settings): from 10 s (20 atoms, 144 k-points) to 14 s (10 atoms, 288 k-points) on 16 vCPUs (AMD EPYC), summing to 35 s.", "r²SCAN relaxation (10 atoms, 288 k-points, 6 steps): 8 s on 16 vCPUs (AMD EPYC).", "r²SCAN single point with band energies (10 atoms, 432 k-points, bands at 286 k-points): 11 s on 16 vCPUs (AMD EPYC).", "Together these used 25 vCPU-minutes."]}}